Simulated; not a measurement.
{"formula": "ZnSiP2", "space_group": "I-42d", "property": "point defect", "of": {"defect": "As on Si's site"}, "method": {"name": "HSE06 supercell at one k-point, with the atoms held where r²SCAN left them after a search in PBEsol, and corrected for its size", "program": "VASP 6.6.1, with our DFT code for the band gap and the permittivities, and pydefect 0.10.1 for the correction", "known_error": "Twenty donors' levels were 0.13 eV from measured ones on average, but the eight deeper than 0.1 eV were 0.3 off and the worst 1.2."}, "notes": ["Charges from +1 to −1 were calculated, in a supercell of 48 atoms whose images lie 10.0 Å apart. There, at one mean-value k-point, away from Γ, VASP relaxed nine defect structures with PBEsol, and then, with r²SCAN, the best at each charge that the defect held. A relaxation stops, often at its first step in the second functional, once it is predicted to gain under 4 meV more in the first or 8 meV in the second, and that gain is counted. One that runs out of steps may have up to 50 meV left. The size correction (after Kumagai and Oba) uses a static permittivity of 11.2 to 11.3 by axis.", "Only the nearest neighbours are listed, so longer bonds may be left out.", "The remaining notes are on the crystal's structure and ground state.", "The gap in r²SCAN is typically 20 to 30% too narrow, by our tests."], "caution": "Some of these results are doubtful; see the notes after them.", "values": {"host_band_gap_eV": 1.99, "stable_charges": [1, 0, -1], "transition_levels": [{"charges": "+1/0", "above_valence_band_eV": 1.56, "below_conduction_band_eV": 0.42}, {"charges": "0/-1", "above_valence_band_eV": 1.94, "below_conduction_band_eV": 0.05}]}, "structure": {"cell": {"a": 5.378, "c": 10.466}, "sites": [["Zn", "4a", 0, 0, 0], ["Si", "4b", 0, 0, 0.5], ["P", "8d", 0.2668, 0.25, 0.125]], "relaxed_in": "r²SCAN", "starting_structure": "a calculated one from the Open Quantum Materials Database"}, "ground_state": {"method": "r²SCAN", "program": "our DFT code", "energy_above_hull_meV_per_atom": 0, "magnetic_order": "none"}, "notes_on_the_results": {"notes": ["VASP then ran HSE06 on three of the defect's structures and on the perfect cell, with the atoms held. Those are the states that were stable in r²SCAN or might become so, and the hybrid hasn't tested any other charge. The valence-band top is the perfect cell's highest level, moved by r²SCAN's step from its k-point to the true top, and the gap of 2.0 eV is HSE06's by our DFT code.", "As the Fermi level rises through the gap, the defect's charge goes from +1 to 0, then −1. (+1/0) lies 1.56 eV above the valence-band top and 0.42 eV below the conduction-band bottom. (0/−1) lies 1.94 eV above the valence-band top and 0.05 eV below the conduction-band bottom.", "Counting from the valence-band top, the study from r²SCAN's energies, in the same gap, has (+1/0) at 1.45 eV; (0/−1) at 1.88 eV.", "At a charge of +1, it has 4 P at 2.33 Å, where Si had 4 P at 2.26 Å. At a charge of 0, with one unpaired electron and 80% of the atoms' spin on four P and one As, it has 4 P at 2.39 Å, where Si had 4 P at 2.26 Å. At a charge of −1, it has 4 P at 2.41 to 2.47 Å, where Si had 4 P at 2.26 Å.", "The level (0/−1) lies so near the conduction-band bottom that the charge −1 may not be stable."]}, "run_times": {"this_property": ["Our DFT code, r²SCAN single point (8 atoms, 75 k-points): 4 s on 4 vCPUs (AMD EPYC).", "Our DFT code, HSE06 single point with band energies (8 atoms, 75 k-points, bands at 2 k-points): 25 s on 16 vCPUs (AMD EPYC).", "Our DFT code, r²SCAN single point with band energies (8 atoms, 147 k-points, bands at 4 k-points): 4 s on 4 vCPUs (AMD EPYC).", "Our DFT code, r²SCAN DFPT Γ-point phonons, permittivity and Born charges with their ground state (8 atoms, 5×5×5 k-mesh, further k-points of its own for the field's response): 18 s on 16 vCPUs (AMD EPYC).", "pydefect, finite-size charge corrections, 13 runs: 2 to 3 s each on 4 vCPUs (AMD EPYC), summing to 29 s.", "Its runs, timed or not, include those on the perfect crystal, and the semilocal search for the defect's structures."]}}